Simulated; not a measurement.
{"material": "A free film of monoclinic (P2₁/c) ZrO2 with (-101) faces, 8 layers of cations thick, at its crystal's own lattice, with 1 × (3 O replaced by 2 N) on each face of the cell", "series": ["A free film of monoclinic (P2₁/c) ZrO2 with (-101) faces, 8 layers of cations thick, at its crystal's own lattice, with both faces ended alike. What changes is the ending.", "A free film of a compound in the phase monoclinic (P2₁/c) with (-101) faces, 8 layers of cations thick, at its crystal's own lattice, with 1 × (3 O replaced by 2 N) on each face of the cell. What changes is the compound.", "A free film of ZrO2 with faces that come from the fluorite cube's {110}, 8 layers of cations thick, at its crystal's own lattice, with 1 × (3 O replaced by 2 N) on each face of the cell. What changes is the phase and its face."], "method": "Plane-wave PAW DFT in VASP 6.6.1, with static nuclei and a 600 eV cutoff, on a neutral periodic film of Zr16O26N4 with 14 Å of vacuum and a dipole correction. It was cut from the crystal's r²SCAN+rVV10 structure (indexed on a cell of 5.130, 5.234 and 5.291 Å at 90.0°, 99.1° and 90.0°), with a face of 5.234 × 6.760 Å at 90.0°. Energies are on a 2×1 k-mesh that is shifted off Γ. Levels are on a 2×2 one with Γ, which can miss a band's edge, and so are HSE06's energies, as differences from r²SCAN+rVV10's. One-shot HSE06 is HSE06's energy and levels on r²SCAN+rVV10's orbitals, without self-consistency. There is no vibrational energy, substrate or electrode. The learned potential PET-MAD, with an electrostatic term of ours, relaxed 892 arrangements of a face on 1 cut of the crystal, with the inside held, and then 27 whole films. With its steps, r²SCAN+rVV10 relaxed 1 structure. No larger cell was searched, and no other phase unless the film fell into it. Every atom was free, with no symmetry. The other functionals' values are single points on that structure and on its crystal's. By our own marks, a film keeps its phase if at most a twentieth of its middle layers' bonds break, as few are new, and as vectors they lie within 0.42 Å of the crystal's on average. A bond that moves by over 1.2 Å counts as broken.", "known_errors": ["We have no measured energy for this sort of ending.", "The crystals' ionisation energies in HSE06, one-shot or self-consistent, against 9 from photoemission on oxides and GaN: 7% off on average (our mark is 10%), and 3 are too large in size; the changes between them are 71% off (mark 50%), and 24 of 27 go the right way. This missed our marks.", "A search with twice the effort, from another seed, found a lower form, by over 0.02 J/m², in 3 of 34 films with an ending or moved ions that keep their phase. The largest gain was 0.09 J/m², or 8% of their mean surface energy.", "The records give the forms so found, but a film with no such start may have missed as much.", "In PBEsol, Quantum ESPRESSO's energies for each area differ from VASP's by 1.1% on average, in 82 of our bare films.", "On average over the 319 of our bare ZrO2 films that had both, one-shot HSE06 differs from self-consistent HSE06 by 0.2% in the energy for each area, +0.05 eV (+0.6%) in the ionisation energy and +0.12 eV (+2.4%) in the gap."], "thickness_at_the_crystal's_density_nm": 1.59, "r²SCAN+rVV10_phase": "Of the 78 bonds that its middle has as cut, it has broken 0, and it has made 2 new. As vectors they lie 0.26 Å from the crystal's. The coordination there is 6.8. So it keeps its phase.", "energies": {"about": "The film's energy over that of its crystal and the gases, for the area of its two faces, so it's their mean. The cell takes up 4 NH3 and gives off 6 H2O, as free molecules at 0 K.", "surface_energy_J_per_m2": {"r²SCAN+rVV10": 3.757, "r²SCAN": 3.489, "PBEsol": 3.169, "LDA": 3.586, "one-shot HSE06": 3.16, "HSE06": 3.163, "spread_as_percent_of_the_main_value": 16}, "the_compound's_usual_phase": "monoclinic (P2₁/c)", "the_film's_energy_over_that_phase's_crystal_and_the_gases_meV_per_cation": {"r²SCAN+rVV10": 1037.1, "r²SCAN": 963.0, "PBEsol": 874.6, "LDA": 989.7, "one-shot HSE06": 872.3, "HSE06": 872.9}, "coverage": "2.83 × (3 O replaced by 2 N) per nm²", "energy_of_the_change_from_the_bare_film_eV": {"for": "each (3 O replaced by 2 N)", "r²SCAN+rVV10": 4.644, "r²SCAN": 4.468, "PBEsol": 4.034, "LDA": 4.568, "one-shot HSE06": 3.959, "HSE06": 3.965, "methods_agree_on_the_sign": "yes"}}, "r²SCAN+rVV10_stress": {"about": "The film's stress beyond its crystal's, as the mean of its two faces. It's positive where a face would shrink, and x is along the cell's first axis.", "surface_stress_N_per_m": {"xx": -0.2, "yy": 0.13, "xy": 0.0}}, "levels_eV": {"the_top's_vacuum_over_the_bottom's": {"r²SCAN+rVV10": 0.0, "r²SCAN": 0.0, "PBEsol": 0.0, "LDA": 0.01, "HSE06": 0.0}, "about_the_edges": "Against the vacuum beside each face. The film's own edges are its last filled and first empty levels, wherever in the film they lie. The crystal's edges are those of the bulk, placed by the mean potential at the middle layers' cations, so they leave out surface states and confinement.", "the_film's_own_edges": {"r²SCAN+rVV10": {"top": {"ionisation_energy": 6.37, "electron_affinity": 2.58}, "bottom": {"ionisation_energy": 6.36, "electron_affinity": 2.58}, "gap": 3.79}, "one-shot HSE06": {"top": {"ionisation_energy": 6.96, "electron_affinity": 2.14}, "bottom": {"ionisation_energy": 6.95, "electron_affinity": 2.14}, "gap": 4.81}, "HSE06": {"top": {"ionisation_energy": 6.94, "electron_affinity": 2.18}, "bottom": {"ionisation_energy": 6.93, "electron_affinity": 2.17}, "gap": 4.76}}, "the_crystal's_edges": {"r²SCAN+rVV10": {"top": {"ionisation_energy": 6.92, "electron_affinity": 2.77}, "bottom": {"ionisation_energy": 6.91, "electron_affinity": 2.77}, "gap": 4.14}, "one-shot HSE06": {"top": {"ionisation_energy": 7.65, "electron_affinity": 2.34}, "bottom": {"ionisation_energy": 7.65, "electron_affinity": 2.33}, "gap": 5.31}, "HSE06": {"top": {"ionisation_energy": 7.6, "electron_affinity": 2.38}, "bottom": {"ionisation_energy": 7.6, "electron_affinity": 2.38}, "gap": 5.22}}, "change_in_the_crystal's_ionisation_energy_from_the_bare_film_as_the_faces'_mean": {"r²SCAN+rVV10": 0.24, "one-shot HSE06": 0.24, "HSE06": 0.26, "methods_agree_on_the_sign": "yes"}}, "r²SCAN+rVV10_structure": {"about": "Coordinations are Hoppe's effective ones, with their weighted bond lengths. An anion's charge is Bader's, with its hydrogens'. A face's anions are those down to 1.2 Å under its outer layer of cations.", "space_group_within_0.05_A": "P2_1", "its_cut_leaves_two_like_faces": true, "the_crystal": {"coordination": 6.7, "bond_A": 2.143, "bader_charge_e": 2.67, "anions": ["4 O on 3 cations at 2.10 Å, -1.31 e", "4 O on 4 cations at 2.21 Å, -1.36 e"]}, "layers_of_cations_from_the_top": {"coordination": [4.9, 6.3, 6.8, 6.8, 6.8, 6.8, 6.3, 4.9], "bond_A": [2.054, 2.157, 2.173, 2.148, 2.148, 2.173, 2.157, 2.054], "bader_charge_e": [2.51, 2.56, 2.64, 2.68, 2.68, 2.64, 2.56, 2.51]}, "spacings_between_them_A": [1.612, 1.93, 2.072, 1.975, 2.072, 1.93, 1.612], "their_changes_from_the_crystal's_percent": [-18.7, -2.6, 4.5, -0.4, 4.5, -2.6, -18.7], "each_face's_anions_and_any_foreign_ones_inside": {"top": ["1 O on 2 cations at 1.99 Å, -1.30 e", "3 O on 3 cations at 2.10 Å, -1.31 e"], "bottom": ["1 O on 2 cations at 1.99 Å, -1.30 e", "3 O on 3 cations at 2.10 Å, -1.31 e"], "inside": ["4 N on 4 cations at 2.17 Å, -1.72 e"]}, "cell_A": [[5.234, 0.0, 0.0], [0.0, 6.76, 0.0], [0.0, 0.0, 28.9]], "fractional_positions": {"O": "0.1071 0.8657 0.7569; 0.2719 0.3563 0.7444; 0.7876 0.3745 0.7400; 0.6789 0.0522 0.7011; 0.7591 0.6505 0.6784; 0.7872 0.3278 0.6303; 0.7513 0.9023 0.6069; 0.2460 0.8461 0.5973; 0.2068 0.4062 0.5822; 0.6993 0.5885 0.5602; 0.7495 0.1629 0.5382; 0.2564 0.1021 0.5310; 0.3071 0.6704 0.5096; 0.8070 0.8501 0.4904; 0.7565 0.4185 0.4689; 0.2497 0.3575 0.4618; 0.1991 0.9320 0.4397; 0.7064 0.1141 0.4178; 0.7456 0.6743 0.4026; 0.2511 0.6182 0.3930; 0.2869 0.1927 0.3697; 0.2585 0.8700 0.3216; 0.1784 0.4683 0.2988; 0.2872 0.1462 0.2600; 0.7716 0.1640 0.2556; 0.6070 0.6549 0.2431", "Zr": "0.0432 0.6002 0.7296; 0.0271 0.1234 0.7272; 0.5271 0.3573 0.6863; 0.4712 0.8668 0.6589; 0.9659 0.6086 0.6145; 0.0390 0.1316 0.5971; 0.5425 0.8722 0.5422; 0.4654 0.3878 0.5261; 0.9654 0.1327 0.4739; 0.0425 0.6484 0.4578; 0.5388 0.3885 0.4029; 0.4657 0.9115 0.3854; 0.9708 0.6537 0.3411; 0.0267 0.1633 0.3137; 0.5267 0.3971 0.2728; 0.5426 0.9203 0.2704", "N": "0.2618 0.6042 0.6715; 0.2274 0.1236 0.6647; 0.7271 0.3969 0.3353; 0.7612 0.9163 0.3285"}}, "run_times": ["a crystal's r²SCAN+rVV10 relaxation in VASP, with steps from PET-MAD, 10 runs (12 to 24 atoms): 274 to 1,537 s each on 16 vCPUs (AMD EPYC, Intel Xeon).", "a search of the faces with the learned potential PET-MAD, 5 runs (46 to 48 atoms): 136 to 320 s each on 16 vCPUs (AMD EPYC, Intel Xeon).", "a film's r²SCAN+rVV10 relaxation in VASP, with steps from PET-MAD, 2 runs (46 to 48 atoms): 402 to 1,374 s each on 16 vCPUs (AMD EPYC).", "relaxations with the learned potential PET-MAD, 2 runs (46 to 48 atoms): 34 to 42 s each on 8 vCPUs (AMD EPYC).", "a film's single points in VASP, in r²SCAN+rVV10, r²SCAN, PBEsol and the LDA, with Bader's charges by critic2, 2 runs (46 to 48 atoms): 577 to 662 s each on 16 vCPUs (AMD EPYC, Intel Xeon).", "a film's one-shot HSE06 single point in VASP, after one in r²SCAN+rVV10, 2 runs (46 to 48 atoms): 548 to 820 s each on 16 vCPUs (AMD EPYC).", "a film's HSE06 single point in VASP, after one in r²SCAN+rVV10, 2 runs (46 to 48 atoms): 4,230 to 5,476 s each on 32 vCPUs (AMD EPYC, Intel Xeon).", "a crystal's single points in VASP, in r²SCAN+rVV10, r²SCAN, PBEsol and the LDA, with Bader's charges by critic2 (12 atoms): 153 s on 8 vCPUs (AMD EPYC).", "a crystal's one-shot HSE06 single point in VASP, after one in r²SCAN+rVV10, 2 runs (12 atoms): 177 to 197 s each on 8 vCPUs (AMD EPYC).", "a crystal's HSE06 single point in VASP, after one in r²SCAN+rVV10 (12 atoms): 1,122 s on 16 vCPUs (AMD EPYC).", "a crystal's single points in VASP, in r²SCAN+rVV10, r²SCAN, PBEsol and the LDA, with Bader's charges by critic2 (12 atoms): 179 s on 16 vCPUs (AMD EPYC).", "a crystal's HSE06 single point in VASP, after one in r²SCAN+rVV10 (12 atoms): 1,148 s on 32 vCPUs (AMD EPYC).", "a crystal's r²SCAN+rVV10 relaxation in VASP, with steps from PET-MAD, 2 runs (12 atoms): 330 to 446 s each on 8 vCPUs (Intel Xeon).", "a molecule's r²SCAN+rVV10 relaxation in VASP, and its single points in the other functionals, 2 runs (3 to 4 atoms): 344 to 457 s each on 16 vCPUs (AMD EPYC, Intel Xeon)."]}